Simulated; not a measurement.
{"formula": "RbLuNiO3", "space_group": "Cmcm", "property": "relaxed structure and formation energy", "method": {"name": "r²SCAN+U (U = 2.4 eV on Ni)", "program": "dft", "known_error": "On oxides and halides with a U in our tests, it missed measured formation enthalpies by 0.03 eV per atom and volumes by 1% on average. Its competing phases and elements may have used any of our builds. Put on one zero, their energies agreed within 0.13 meV per atom in nine of ten, but about one magnetic run in fifty ended in another state."}, "notes": ["A learned potential took the relaxation's first steps, and DFT finished it. No distortion of lower symmetry was looked for, except any that an order of spins or orbitals brings, so the crystal may be unstable against one.", "The hull is built from a list of measured and predicted phases of these elements, in the same method. Most of those were relaxed by a learned potential and then loosely by DFT, which in a few left the potential's cell as it was.", "The energies of the metals with a U, and of O₂, F₂ and Cl₂, each have a shift that is fitted to measured formation enthalpies.", "A label such as O1 counts that element's sites, in the structure's order.", "The formation energy is relative to bcc Rb, hcp Lu (ferromagnetic in r²SCAN, unlike the real metal; the moments lower that metal by about 25 meV per Lu atom), Ni's fitted energy and O₂'s fitted energy.", "Our list of phases has no other structure of this formula, so none was compared.", "Its gap is called direct or indirect in the zone of the magnetic cell, which is twice as large as the crystal's primitive cell and folds its bands.", "In our tests on oxides of divalent Mn or Ni, the gap in r²SCAN with a U was mostly too narrow, by up to 1.8 eV.", "r²SCAN+U can choose the wrong magnetic order, or give one to a crystal that really has none."], "caution": "Some of these results are doubtful; see the notes after them.", "structure": {"cell": {"a": 3.415, "b": 12.912, "c": 8.944}, "sites": [["Rb", "4c", 0, 0.2883, 0.25], ["Lu", "4a", 0, 0, 0], ["Ni", "4c", 0, 0.564, 0.25], ["O", "4c", 0, 0.9771, 0.25], ["O", "8f", 0, 0.393, 0.5453]], "relaxed_in": "r²SCAN+U (U = 2.4 eV on Ni)", "before_relaxation": {"source": "a calculated one from the Open Quantum Materials Database", "space_group": "Cmcm", "cell": {"a": 3.387, "b": 12.581, "c": 8.854}, "sites": [["Rb", "4c", 0, 0.2847, 0.25], ["Lu", "4a", 0, 0, 0], ["Ni", "4c", 0, 0.5625, 0.25], ["O", "4c", 0, 0.9746, 0.25], ["O", "8f", 0, 0.3905, 0.5465]]}}, "values": {"formation_energy_eV_per_atom": -2.292, "energy_above_hull_meV_per_atom": 134, "band_gap_eV": 2.29, "gap_is_direct": false, "least_direct_gap_eV": 2.4, "density_g_per_cm3": 6.18, "volume_Å3_per_atom": 16.44, "magnetic_order": "antiferromagnetic", "kind_of_order_is_decided_in_this_method": true, "net_moment_μB_per_formula_unit": 0.0, "dimensions_of_bonding": 3, "is_polar": false, "nearest_neighbours_Å": {"Ni–O": 1.91, "Lu–O": 2.23, "Rb–O": 2.97}, "neighbours": {"Rb": "8 O (2 at 2.97, 2 at 2.98 and 4 at 3.43 Å), 2 Ni at 3.36 Å and 2 Rb at 3.42 Å [1 more O at 4.02 Å]", "Lu": "6 O (4 at 2.23 and 2 at 2.26 Å) [LuO₆ octahedron, angles 80 to 100°]", "Ni": "4 O (2 at 1.91 and 2 at 2.04 Å) [NiO₄, with angles of 99, 113 and 146°]", "O1": "2 Ni at 2.04 Å (113° apart), 2 Lu at 2.26 Å and 2 Rb at 2.98 Å", "O2": "1 Ni at 1.91 Å, 2 Lu at 2.23 Å and 3 Rb (1 at 2.97 and 2 at 3.43 Å)"}, "shortest_distances_of_other_pairs_Å": {"Lu–Ni": 2.93, "Lu–Lu": 3.42, "Ni–Ni": 3.42, "Rb–Lu": 3.92}, "lowest_mixture_of_other_formulas": [{"formula": "RbLuO2", "space_group": "P6_3/mmc", "share_of_atoms": 0.667, "formation_energy_eV_per_atom": -3.022, "structure_is_by_analogy": true}, {"formula": "NiO", "space_group": "Fm-3m", "share_of_atoms": 0.333, "formation_energy_eV_per_atom": -1.234, "structure_is_from": "the Materials Project"}], "energy_above_that_mixture_meV_per_atom": 134}, "notes_on_the_results": {"notes": ["Through its 6 O, Lu shares edges with 2 Lu and 4 Ni, and corners with 2 Lu (Lu–O–Lu 165°). Through its 4 O, Ni shares edges with 4 Lu, and corners with 2 Ni (Ni–O–Ni 113°). That count leaves out Rb.", "The RbLuO₂ in the mixture lies 2 meV per atom below a measured form, which is in space group R-3m (COD 1528053).", "Occupations of the d shells' natural orbitals, out of 1 for each spin, with U = 2.4 eV on Ni: Ni, majority 1.00, 0.99 × 3, 0.98 and minority 0.99 × 2, 0.98, 0.23, 0.12.", "The electrons with a U may settle in several states, and this is the lowest that a search found in this cell."]}, "run_times": {"relaxation_and_ground_state": ["The learned potential PET-OMat, first guess at the structure, which DFT may not use (12 atoms): 10 s on 4 vCPUs (AMD EPYC).", "r²SCAN+U single point, 14 runs: from 5 s (12 atoms, 48 k-points, light settings) to 45 s (24 atoms, 24 k-points, spin-polarised, light settings) on 4 vCPUs (Intel Xeon), summing to 5.7 min.", "r²SCAN+U single point, 4 runs (spin-polarised): from 10 s (24 atoms, 24 k-points, light settings) to 22 s (12 atoms, 270 k-points) on 16 vCPUs, summing to 62 s.", "r²SCAN+U search for the lowest filling of the orbitals, 2 runs (spin-polarised, light settings): 30 s (24 atoms, 8 k-points) and 2.2 min (12 atoms, 20 k-points) on 4 vCPUs (Intel Xeon).", "r²SCAN+U relaxation, 2 runs (spin-polarised, 5 steps): 12 s (12 atoms, 81 k-points) and 22 s (24 atoms, 24 k-points) on 16 vCPUs (Intel Xeon).", "r²SCAN+U single point with band energies, 3 runs (24 atoms, 120 k-points, spin-polarised): from 39 s (bands at 44 k-points) to 54 s (bands at 27 k-points) on 16 vCPUs (Intel Xeon), summing to 2.4 min.", "Together these used 99 vCPU-minutes."]}}